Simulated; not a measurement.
{"formula": "Ca8Bi5S", "space_group": "I-4", "property": "relaxed structure and formation energy", "method": {"name": "r²SCAN+rVV10", "program": "dft"}, "notes": ["A learned potential took the relaxation's first steps, and DFT finished it. No distortion of lower symmetry was looked for, except any that an order of spins or orbitals brings, so the crystal may be unstable against one.", "The hull is built from a list of measured and predicted phases of these elements, in the same method. Most of those were relaxed by a learned potential and then loosely by DFT, which in a few left the potential's cell as it was.", "Without spin–orbit coupling, which lowers free atoms of Tl, Pb, Bi and Po, the cohesive energy is too high.", "The states at the Fermi level are averaged over about 0.1 eV.", "A label such as Ca1 counts that element's sites, in the structure's order.", "The formation energy is relative to fcc Ca, rhombohedral Bi and orthorhombic S₈.", "Our list of phases has no other structure of this formula, so none was compared."], "values": {"formation_energy_eV_per_atom": -1.204, "energy_above_hull_meV_per_atom": 45, "cohesive_energy_eV_per_atom": 3.6, "band_gap_eV": 0.0, "states_at_fermi_level_per_eV_per_atom": 0.45, "unenhanced_sommerfeld_coefficient_mJ_per_K2_per_mol_of_atoms": 1.05, "density_g_per_cm3": 5.48, "volume_Å3_per_atom": 30.27, "magnetic_order": "none", "formation_energy_with_spin_orbit_eV_per_atom": -1.202, "band_gap_with_spin_orbit_eV": 0.0, "states_at_fermi_level_with_spin_orbit_per_eV_per_atom": 0.35, "dimensions_of_bonding": 3, "is_polar": false, "nearest_neighbours_Å": {"Ca–S": 2.95, "Ca–Bi": 3.14}, "neighbours": {"Ca1": "1 S at 2.95 Å, 5 Bi at 3.14 to 3.60 Å and 2 Ca at 3.61 and 3.64 Å", "Ca2": "5 Bi at 3.16 to 3.33 Å, 1 S at 3.47 Å and 3 Ca (1 at 3.61, 1 at 3.62 and 1 at 3.64 Å)", "Bi1": "8 Ca (4 at 3.18 and 4 at 3.44 Å)", "Bi2": "8 Ca at 3.14 to 3.60 Å", "S": "8 Ca (4 at 2.95 and 4 at 3.47 Å)"}, "lowest_mixture_of_other_formulas": [{"formula": "Ca3Bi2", "space_group": "Pnma", "share_of_atoms": 0.536, "formation_energy_eV_per_atom": -1.056, "structure_is_from": "our own calculations"}, {"formula": "Ca5Bi4", "space_group": "Cmce", "share_of_atoms": 0.321, "formation_energy_eV_per_atom": -1.022, "structure_is_from": "our own calculations"}, {"formula": "CaS", "space_group": "Fm-3m", "share_of_atoms": 0.143, "formation_energy_eV_per_atom": -2.485, "structure_is_from": "the Materials Project"}], "energy_above_that_mixture_meV_per_atom": 45}, "structure": {"cell": {"a": 9.388, "c": 9.616}, "sites": [["Ca", "8g", 0.0643, 0.1963, 0.2949], ["Ca", "8g", 0.079, 0.3243, 0.9415], ["Bi", "2a", 0, 0, 0], ["Bi", "8g", 0.1265, 0.2515, 0.6197], ["S", "2c", 0, 0.5, 0.25]], "relaxed_in": "r²SCAN+rVV10", "before_relaxation": {"source": "a calculated one from the Alexandria database", "space_group": "I-4", "cell": {"a": 9.481, "c": 9.767}, "sites": [["Ca", "8g", 0.063, 0.1993, 0.294], ["Ca", "8g", 0.0794, 0.3233, 0.9391], ["Bi", "2a", 0, 0, 0], ["Bi", "8g", 0.126, 0.251, 0.6185], ["S", "2c", 0, 0.5, 0.25]]}}, "notes_on_the_results": {"notes": ["The values with spin–orbit coupling rest on a further run, with no atom moved. All the others leave it out. The coupling's change in the states at the Fermi level is only rough, above all near a band's edge, since its tetrahedra aren't corrected for the bands' curvature.", "No moments survive from a start with parallel spins.", "Its Fermi level lies about 0.5 eV below a gap of about 1.1 eV, with 1 hole between them for every 14 atoms."], "on_the_method": {"known_error": "On compounds with a large volume per atom in our tests, it missed measured formation enthalpies by 0.06 eV per atom and volumes by 1.7% on average. Its competing phases and elements may have used any of our builds. Put on one zero, their energies agreed within 0.13 meV per atom in nine of ten, but about one magnetic run in fifty ended in another state."}}, "run_times": {"relaxation_and_ground_state": ["The learned potential PET-MAD, first guess at the structure, which DFT may not use (14 atoms): 13 s on 4 vCPUs (Intel Xeon).", "r²SCAN+rVV10 single point, 2 runs (14 atoms): 18 s (72 k-points, light settings) and 30 s (3×3×3 k-mesh, spin-polarised) on 4 vCPUs (Intel Xeon).", "r²SCAN+rVV10 single point, 2 runs (14 atoms): 16 s (72 k-points, spin-polarised, light settings) and 22 s (6×6×6 k-mesh) on 16 vCPUs (Intel Xeon).", "r²SCAN+rVV10 relaxation (14 atoms, 96 k-points, 4 steps): 22 s on 16 vCPUs (Intel Xeon).", "r²SCAN+rVV10 single point with band energies (14 atoms, 108 k-points, bands at 89 k-points): 39 s on 16 vCPUs (Intel Xeon).", "r²SCAN+rVV10 single point with density of states (14 atoms, 45 k-points, 360-point k-mesh for the density of states): 21 s on 16 vCPUs (Intel Xeon).", "r²SCAN+rVV10+SOC single point with density of states (14 atoms, 45 k-points, 360-point k-mesh for the density of states): 87 s on 16 vCPUs (Intel Xeon).", "Together these used 59 vCPU-minutes."]}}